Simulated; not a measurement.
{"step": "Hf(NH2)Cp2Cl* → HfCp2(NH)Cl* + H*", "abbreviations": {"Cp": "cyclopentadienyl, C5H5"}, "face": "HfN(100)", "about": "Part of a network of reactions for the thermal atomic layer deposition of HfN on itself. The slab was cut from the crystal at rev-vdW-DF2's lattice (a = 4.529 Å), and is 6.9 Å thick, with its lowest 50% of atoms held and Hf and N outermost. In rev-vdW-DF2 it had the lowest surface energy of 6 endings with the film's own formula, of 6 low-index faces that aren't polar, each in its smallest cell. In rev-vdW-DF2's tests of this slab with Cl, CO and an adatom, a finer k-mesh than the energies' moved an energy of adsorption by up to 0.02 eV (1.1%), a wider cell (where the site was the same) by 0.01 eV (0.6%), and more held layers by 0.07 eV (3.0%), where the percentages are of those energies' mean size. Its low work function can bring the program's warning of density in the vacuum, but 7.5 Å more vacuum moved the energies of NH₃, NH₂ and Br by at most 0.001 eV (0.1% of their binding). Vibrations are taken on a rigid slab, so by the reduced mass the stretch of a bond to one of its N, other than H's, can be a quarter or more too low.", "method": "Plane-wave PAW DFT in our DFT code. rev-vdW-DF2 made the structures and vibrations, from starts that learned potentials proposed, and r²SCAN+rVV10, optB88-vdW and RPBE are single points on those structures. optB88-vdW is close kin to rev-vdW-DF2, so their agreement shows little, and RPBE has no dispersion, so it binds large fragments too weakly. A star marks what is adsorbed. Each fragment is alone in its cell on a clean face, where a film that grows is crowded and rough. Energies are electronic, with no zero-point energy unless they say so. The slab is Hf60N60, with its lowest 60 atoms held, in a cell of 1.54 nm² by 27.5 Å, with a dipole correction. Its k-mesh is 2×2 shifted for structures and 3×3 shifted for energies, which are extrapolated from a Gaussian smearing of 0.2 eV. Each energy had a search for lower electronic states. rev-vdW-DF2's also tested for a magnet, and the other methods have spin only where it found one. Wavenumbers are with the slab held still, so by the reduced mass the stretch of a bond to one of its atoms is too low, by up to about half where that atom is much the lighter. Reactants and products are each at their lowest found, and apart, from runs that aren't among those timed here. Atoms count as bonded within 1.22 times the sum of their covalent radii plus 0.1 Å, and hollows of different stacking aren't told apart.", "search": "The learned potential PET-MAD began 18 scans and 40 guesses with the bonds half made, and refined the lowest, which it also tried at 24 other places. Another learned potential climbed from 32 copies of the lowest tops. A second search began from a low pose of Hf(NH2)Cp2Cl* that DFT had relaxed. DFT tried 7 of the lowest paths, and a lower one may exist. Moves between sites and conformers are taken to be faster than the step. One calculator jumped between all these structures, which is the likely cause of any warning on its trajectory's energy.", "known_errors": ["Against 15 barriers of small molecules on Ru, Rh, Ir and NiAl, derived from measurements (three are those of functionals that match molecular beams, one of them RPBE), the mean absolute error was 0.41 eV (46% of the mean size) in rev-vdW-DF2, 0.50 (55%) in r²SCAN+rVV10, 0.35 (39%) in optB88-vdW and 0.16 (18%) in RPBE. On average rev-vdW-DF2 put the 7 from the gas 0.56 eV (77%) too low, the 5 splittings on the surface 0.29 eV (31%) too low and the 3 recombinations 0.28 eV (22%) too high. In rev-vdW-DF2, 29 differences between them of over 0.2 eV (0.87 on average) were 58% off, and 86% had the right sign. So rev-vdW-DF2 missed our pass mark (0.2 eV and 25%, with differences under 50% off and 85% right in sign). RPBE met it. Trends between faces are barely tested. No measured case had a halogen, a precursor or a large ligand, or was on Mo or a silicide.", "In all 26 whole reactions that were checked against tabulated enthalpies (of metal halides, carbonyls and RuO₄), all four methods put the way from the gaseous precursor to the film too far uphill, by a mean 1.6 to 1.9 eV a molecule (47% to 57% of the mean size). Their spread doesn't show this error, and how it's shared among the steps is unknown.", "A random 162 steps were searched again on PET-MAD alone, about three times as hard and from another seed. In rev-vdW-DF2 its top was over 0.1 eV lower (about 14% of a typical barrier) in 24, and that much higher in 11. Only 10 of the lower ones were converged saddles that lead to the products, and those were at most 0.5 eV lower.", "As a test of the program alone, VASP made r²SCAN+rVV10 single points on the same structures for 1099 steps of smaller fragments without spin. Its barriers differed from our DFT code's by a mean 0.004 eV (0.6% of their mean size), and by at most 0.03."], "outcome": "The top is a saddle that was converged on DFT's forces, with a negative curvature along its mode. DFT relaxations from its two sides gave the structures before and after it. Those could stop at 0.05 eV/Å, so either may be a shelf and no true minimum.", "top_above_the_reactants_eV": {"r²SCAN+rVV10": 1.56, "optB88-vdW": 1.54, "RPBE": 1.32}, "reaction_energy_eV": {"r²SCAN+rVV10": -0.06, "optB88-vdW": -0.03, "RPBE": -0.3, "signs": "differ"}, "rates": {"about": "By transition-state theory, at kT/h over the highest in free energy of the top and the two sides, with no tunnelling, diffusion or count of equivalent paths. Where two fragments meet, a constant is per site, and is to be multiplied by both coverages. The adsorbate's atoms vibrate harmonically on a rigid slab, with imaginary modes and those under 50 cm⁻¹ raised to that, which understates the entropy of what is loosely bound.", "°C": [200, 300, 400], "forward": {"rev-vdW-DF2_prefactor_over_the_top_at_300_°C_per_s": "7.5e+12", "log10_rate_constant_per_s": {"rev-vdW-DF2": [-1.5, 1.1, 2.8], "r²SCAN+rVV10": [-2.4, 0.3, 2.2], "optB88-vdW": [-2.3, 0.4, 2.3], "RPBE": [0.1, 2.3, 3.9], "range": [2.5, 2.0, 1.7], "range_without_RPBE": [0.9, 0.8, 0.6]}}, "backward": {"rev-vdW-DF2_zero_point_change_to_the_top_eV": 0.03, "rev-vdW-DF2_prefactor_over_the_top_at_300_°C_per_s": "1.7e+12", "log10_rate_constant_per_s": {"rev-vdW-DF2": [-2.4, 0.2, 1.9], "r²SCAN+rVV10": [-5.3, -2.2, -0.1], "optB88-vdW": [-4.8, -1.9, 0.2], "RPBE": [-5.3, -2.3, -0.1], "range": [2.9, 2.5, 2.0], "range_without_RPBE": [2.9, 2.4, 2.0]}}}, "in_rev-vdW-DF2": {"apart": {"Hf(NH2)Cp2Cl*": "Hf to 4 Hf and 1 N; C to 1 Hf (×2); Cl to 1 Hf; N to 1 Hf", "HfCp2(NH)Cl*": "Hf to 4 Hf and 1 N; C to 1 Hf (×2); Cl to 1 Hf; N to 1 Hf", "H*": "H to 1 Hf"}, "along_the_path": {"before": {"eV_against_the_top_on_the_structures_mesh": -1.24, "parting_N23–H24_Å": 1.03, "bonded": "Hf to 4 Hf and 1 N; C to 1 Hf (×2); H to 1 Hf; Cl to 1 Hf; N to 1 Hf"}, "top": {"eV_against_the_top_on_the_structures_mesh": 0.0, "bonded": "Hf to 4 Hf and 1 N; C to 1 Hf (×2); H to 1 Hf; Cl to 1 Hf; N to 1 Hf; H to 1 Hf and 1 N"}, "after": {"eV_against_the_top_on_the_structures_mesh": -0.15, "parting_N23–H24_Å": 2.04, "bonded": "Hf to 4 Hf and 1 N; C to 1 Hf (×2); Cl to 1 Hf; N to 1 Hf; H to 1 N"}}, "at_the_top": {"bonds_to_the_slab_Å": {"Hf1–N(s)": [2.23], "Hf1–Hf(s)": [3.19, 3.29, 3.37, 3.42], "C4–Hf(s)": [2.77], "H5–Hf(s)": [2.34], "C20–Hf(s)": [2.7], "Cl22–Hf(s)": [2.56], "N23–Hf(s)": [2.15], "H24–N(s)": [1.24], "H24–Hf(s)": [2.19]}, "own_bonds_Å": {"Hf1–C2": 2.56, "Hf1–C4": 2.48, "C2–C4": 1.43, "Hf1–C6": 2.52, "C4–C6": 1.44, "Hf1–C8": 2.58, "C6–C8": 1.41, "Hf1–C10": 2.6, "C2–C10": 1.41, "C8–C10": 1.43, "Hf1–C12": 2.46, "C12–C14": 1.42, "C14–C16": 1.4, "C16–C18": 1.41, "C12–C20": 1.46, "C18–C20": 1.44, "Hf1–Cl22": 2.72, "Hf1–N23": 2.07}, "bader_charge_e": -0.72, "bader_charges_e": {"Hf1": 1.99, "C4": -0.32, "C6": -0.13, "C10": -0.13, "C12": -0.24, "C14": -0.04, "C16": -0.05, "C18": -0.11, "C20": -0.29, "Cl22": -0.74, "N23": -1.42}, "work_function_eV": {"clean": 2.87, "with_it": 3.06}, "d_band_centre_of_the_bonded_atoms_when_clean_eV": 1.44, "largest_move_of_a_slab_atom_Å": 0.18, "wavenumbers_cm-1": "1212i 54 58 74 84 107 113 117 130 138 147 170 183 186 222 238 260 262 270 346 508 537 566 589 594 597 601 689 701 723 732 755 773 786 814 817 830 843 846 871 885 927 967 974 977 1006 1031 1046 1051 1058 1097 1118 1124 1211 1232 1296 1334 1338 1363 1407 1413 1414 1420 1429 2940 3008 3025 3093 3104 3119 3127 3134 3147 3153 3401", "structure_Å": "Hf1 0.00 0.00 2.32; C2 -0.18 -2.26 3.53; H3 0.61 -2.98 3.37; C4 -1.32 -2.07 2.68; H5 -1.71 -2.85 2.00; C6 -2.11 -1.02 3.25; H7 -3.04 -0.65 2.84; C8 -1.44 -0.54 4.39; H9 -1.77 0.28 5.02; C10 -0.25 -1.30 4.56; H11 0.49 -1.16 5.34; C12 1.18 1.58 3.79; H13 1.70 0.77 4.31; C14 0.31 2.50 4.44; H15 -0.26 2.30 5.34; C16 0.33 3.71 3.73; H17 -0.25 4.60 3.98; C18 1.24 3.59 2.66; H19 1.65 4.43 2.09; C20 1.75 2.25 2.63; H21 2.74 1.98 2.26; Cl22 2.50 -1.06 2.51; N23 -1.33 1.55 1.98; H24 -0.81 2.59 1.08; H25 -1.94 1.96 2.70; Hf(s) 2.16 -1.24 -0.02; Hf(s) -1.00 -2.03 -0.07; Hf(s) -1.88 1.04 -0.03; Hf(s) 1.44 1.94 -0.03; N(s) 0.19 -0.02 0.10; N(s) -0.58 3.11 -0.01"}}, "notes": ["Whatever has over nine atoms other than H is in a wider cell than the rest. Each energy is taken against its own cell's clean slab."], "run_times": ["a search for a fragment's poses with the learned potential PET-MAD (145 atoms): 1,797 s on 16 vCPUs (Intel Xeon).", "a search for a step's saddles with the learned potential PET-MAD, 2 runs (145 atoms): 838 to 2,715 s each on 16 vCPUs (AMD EPYC, Intel Xeon).", "rev-vdW-DF2 search for a saddle and its ends in our DFT code, with the learned potential PET-MAD choosing the steps, 3 runs (145 atoms): 1,471 to 9,654 s each on 16 vCPUs (AMD EPYC, Intel Xeon).", "rev-vdW-DF2 relaxation of a slab in our DFT code (120 atoms): 125 s on 16 vCPUs (AMD EPYC).", "a run of our DFT code that needed more memory, 2 runs (120 to 145 atoms): 345 to 347 s each on 16 vCPUs (AMD EPYC, Intel Xeon).", "rev-vdW-DF2 single point on a slab in our DFT code, with a search for lower electronic states, 2 runs (120 to 145 atoms): 569 to 1,102 s each on 32 vCPUs (AMD EPYC, Intel Xeon).", "r²SCAN+rVV10 single point on a slab in our DFT code, with a search for lower electronic states, 2 runs (120 to 145 atoms): 994 to 1,705 s each on 16 vCPUs (Intel Xeon).", "optB88-vdW single point on a slab in our DFT code, with a search for lower electronic states, 2 runs (120 to 145 atoms): 207 to 323 s each on 16 vCPUs (AMD EPYC, Intel Xeon).", "RPBE single point on a slab in our DFT code, with a search for lower electronic states, 2 runs (120 to 145 atoms): 209 to 226 s each on 16 vCPUs (AMD EPYC, Intel Xeon).", "rev-vdW-DF2 single point on a slab in our DFT code, with a search for lower electronic states (120 atoms): 122 s on 16 vCPUs (AMD EPYC).", "searches for saddles and their ends with a learned potential, and not DFT (145 atoms): 25 s on one shared H100.", "rev-vdW-DF2 force constants of an adsorbate by finite differences in our DFT code, 5 runs (145 atoms): 1,393 to 2,672 s each on 16 vCPUs (AMD EPYC, Intel Xeon)."]}